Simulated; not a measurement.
{"formula": "Zr2Cu4As5", "space_group": "I4/mmm", "property": "orbital make-up of the electronic states", "method": {"name": "r²SCAN, with Löwdin's projections of the states", "program": "our DFT code", "known_error": "In our tests on 61 crystals, our DFT code and VASP agreed within 0.05 eV on a centre and 1 point on a share nine times in ten, but another choice of orbitals often changes a share by 10 to 60% of itself, and typically moves a centre by 0.1 eV, or by 0.3 for an early metal's d and 0.7 for a metal's p."}, "notes": ["Our DFT code projects the states on free atoms' orbitals, made orthogonal by Löwdin's method, and our own script averages over energy, so counts and shares are approximate.", "A shell's centre is the mean energy of the middle 80% of its filled states, over all its element's atoms, and its marks are the means around their 10% and 90% points. Its count includes its share of the bonds, so a formally empty shell has one too.", "Energies are from the Fermi level, and states are counted down to −12 eV, or −17 for Zr 4d, As 4s and As 4p. A shell may have gaps between its marks, so its centre is a mean and needn't be a level. Weight in a distant band can pull a mark far out, and the centre too.", "Densities of states are of both spins, and are converged to about 5%, except beside narrow peaks and in dips. Those at the Fermi level are averaged over about 0.1 eV, so beside a steep edge they take in its tail.", "The rest of the states lies in shells that aren't named, such as most elements' outer s, or in no orbital, as between the atoms. Most metals' empty p shells aren't projected on, so their neighbours' counts and shares take in part of that weight."], "structure": {"cell": {"a": 3.804, "c": 24.973}, "sites": [["Zr", "4e", 0, 0, 0.1661], ["Cu", "8g", 0, 0.5, 0.0621], ["As", "2a", 0, 0, 0], ["As", "4d", 0, 0.5, 0.25], ["As", "4e", 0, 0, 0.3733]], "relaxed_in": "r²SCAN", "starting_structure": "a calculated one, made by putting other elements into a structure from the Materials Project or the Crystallography Open Database and relaxing it with the learned potential PET-OMat"}, "values": {"filled_shells": {"Zr 4d": {"electrons_per_atom": 3.1, "centre_eV": -3.39, "lower_mark_eV": null, "upper_mark_eV": -0.8}, "Cu 3d": {"electrons_per_atom": 9.7, "centre_eV": -3.43, "lower_mark_eV": -4.8, "upper_mark_eV": -2.2}, "As 4s": {"electrons_per_atom": 1.6, "centre_eV": -11.94, "lower_mark_eV": -13.7, "upper_mark_eV": -6.1}, "As 4p": {"electrons_per_atom": 3.8, "centre_eV": -4.31, "lower_mark_eV": -7.1, "upper_mark_eV": -1.2}}, "states_at_the_fermi_level_per_eV_per_atom": 0.22, "mean_states_per_eV_per_atom_in_ranges_from_the_fermi_level": {"−1.5 to 0 eV": 0.33, "−0.3 to 0 eV": 0.26, "0 to 0.3 eV": 0.25, "0 to 1.5 eV": 0.4}, "shares_at_the_fermi_level_percent": {"Zr 4d": 37, "As 4p": 37, "Cu 3d": 14, "As 4s": 5, "the rest": 8}, "states_at_the_fermi_level_per_eV_per_atom_of_its_element": {"Zr 4d": 0.45, "Cu 3d": 0.084, "As 4s": 0.022, "As 4p": 0.18}}, "ground_state": {"method": "r²SCAN", "program": "our DFT code", "energy_above_hull_meV_per_atom": 36, "magnetic_order": "none"}, "notes_on_the_results": {"notes": ["Part of Zr 4d lies far down, among the s bands, which pull its lower mark down to −8.9 eV, so that isn't given as a value.", "Within 1.5 eV of the Fermi level the density of states, per eV and atom and averaged over about 0.1 eV, is highest (0.73) at the upper end of that range. Within 1.5 eV of the Fermi level it is lowest (0.19) at +0.05 eV."]}, "run_times": {"this_property": ["Our DFT code, r²SCAN single point with density of states (11 atoms, 10×10×10 k-mesh, 18×18×18 k-mesh for the density of states): 34 s on 16 vCPUs (AMD EPYC)."]}}